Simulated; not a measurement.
{"formula": "Mn3SnO6", "space_group": "Pc", "property": "electric field gradients and quadrupole couplings", "method": {"name": "r²SCAN+U (U = 1.7 eV on Mn)", "program": "dft", "known_error": "In our tests on 74 crystals, none a known magnet or with a U, 83 quadrupole couplings lay typically 10% from the measured ones, but small ones can be far off, and in four salts with nearly degenerate d orbitals Fe's Mössbauer splittings were mostly 1.6 to 3 times too large."}, "notes": ["The gradients are for atoms at rest. Vzz is the tensor's principal value of largest size. A coupling is the size of eQVzz/h, for the isotope's tabulated quadrupole moment Q (Stone, IAEA, INDC(NDS)-0833, 2021). A site's number counts its element's sites in the structure's order.", "Spin–orbit coupling is left out, which can move the gradients at and beside Sn. In our tests it moved some heavy elements' by next to nothing, and Bi's in Bi₂Se₃ by over half.", "The gradients are those of the magnetic state, whose order, uneven filling of the orbitals or slight distortion can give a site a gradient or an asymmetry that the structure's symmetry forbids. Where it makes a site's atoms differ, the largest is given. An NQR line leaves out the hyperfine field of that order, which would split it.", "The remaining notes are on the crystal's structure and ground state.", "In our tests on oxides, the gap in r²SCAN with a U missed measured ones by 0.5 eV on average, and was about as often too wide as too narrow.", "r²SCAN+U can choose the wrong magnetic order, or give one to a crystal that really has none.", "With a U, an order of the d orbitals can distort a crystal far more than it really does."], "caution": "Some of these results are doubtful; see the notes after them.", "values": {"sites": {"Mn1": {"Vzz_1e21_V_per_m2": -2.27, "asymmetry": 0.97, "isotope": "55Mn", "quadrupole_coupling_size_MHz": 18.2, "highest_NQR_line_MHz": 4.82}, "Mn2": {"Vzz_1e21_V_per_m2": 3.51, "asymmetry": 0.9, "Vzz_axis": "at 89° to its shortest bond (to O)", "isotope": "55Mn", "quadrupole_coupling_size_MHz": 28.0, "highest_NQR_line_MHz": 7.53}, "Mn3": {"Vzz_1e21_V_per_m2": -4.04, "asymmetry": 0.61, "Vzz_axis": "towards a neighbouring O", "isotope": "55Mn", "quadrupole_coupling_size_MHz": 32.2, "highest_NQR_line_MHz": 9.09}, "Sn": {"Vzz_1e21_V_per_m2": 5.49, "asymmetry": 0.33}, "O1": {"Vzz_1e21_V_per_m2": 6.58, "asymmetry": 0.74, "isotope": "17O", "quadrupole_coupling_size_MHz": 4.07, "highest_NQR_line_MHz": 1.12}, "O2": {"Vzz_1e21_V_per_m2": -6.3, "asymmetry": 0.47, "isotope": "17O", "quadrupole_coupling_size_MHz": 3.9, "highest_NQR_line_MHz": 1.12}, "O3": {"Vzz_1e21_V_per_m2": -3.89, "asymmetry": 0.77, "isotope": "17O", "quadrupole_coupling_size_MHz": 2.41, "highest_NQR_line_MHz": 0.662}, "O4": {"Vzz_1e21_V_per_m2": -6.87, "asymmetry": 0.31, "isotope": "17O", "quadrupole_coupling_size_MHz": 4.26, "highest_NQR_line_MHz": 1.25}, "O5": {"Vzz_1e21_V_per_m2": -7.86, "asymmetry": 0.54, "isotope": "17O", "quadrupole_coupling_size_MHz": 4.86, "highest_NQR_line_MHz": 1.39}, "O6": {"Vzz_1e21_V_per_m2": 6.36, "asymmetry": 0.46, "isotope": "17O", "quadrupole_coupling_size_MHz": 3.94, "highest_NQR_line_MHz": 1.14}}}, "structure": {"cell": {"a": 5.076, "b": 5.232, "c": 9.574, "beta": 120.86}, "sites": [["Mn", "2a", 0, 0.1839, 0], ["Mn", "2a", 0.209, 0.2457, 0.718], ["Mn", "2a", 0.4184, 0.3036, 0.4525], ["Sn", "2a", 0.7062, 0.2587, 0.2128], ["O", "2a", 0.0905, 0.0678, 0.2612], ["O", "2a", 0.3059, 0.4593, 0.1356], ["O", "2a", 0.3813, 0.0362, 0.607], ["O", "2a", 0.6389, 0.3395, 0.9802], ["O", "2a", 0.7831, 0.1407, 0.435], ["O", "2a", 0.9907, 0.4249, 0.8025]], "relaxed_in": "r²SCAN+U (U = 1.7 eV on Mn)", "starting_structure": "a calculated one from the Alexandria database"}, "ground_state": {"method": "r²SCAN+U", "program": "dft", "energy_above_hull_meV_per_atom": 87, "magnetic_order": "antiferromagnetic"}, "notes_on_the_results": {"notes": ["By Löwdin's projections, Mn1's d orbitals hold 5.03 electrons, and dxy + dx²−y² − (dxz + dyz)/2 − dz² is −0.23, with z along the axis of Vzz; Mn2's d orbitals hold 5.03 electrons, and dxy + dx²−y² − (dxz + dyz)/2 − dz² is −0.29, with z along the axis of Vzz; Mn3's d orbitals hold 5.21 electrons, and dxy + dx²−y² − (dxz + dyz)/2 − dz² is −0.01, with z along the axis of Vzz. These counts move charge from anions to cations, so they compare only between sites with like neighbours, and to about 0.03 electron. A positive imbalance makes Vzz more positive, but uneven p orbitals, which aren't counted, often outweigh it.", "Where the asymmetry is near 1, Vzz's sign and axis say little.", "The remaining notes are on the crystal's structure and ground state.", "The crystal's relaxation began in space group P2_1/c with 20 atoms in the primitive cell, and didn't keep that symmetry.", "Against the structure on which the magnetic orders were first compared, the lowest one's relaxation shifts atoms by up to 0.18 Å.", "The electrons with a U may settle in several states, and this is the lowest that a search found in this cell."]}, "run_times": {"this_property": ["r²SCAN+U single point with electric field gradients (20 atoms, 200 k-points, spin-polarised): 85 s on 16 vCPUs (AMD EPYC).", "r²SCAN+U single point (20 atoms, 200 k-points, spin-polarised): 1.7 min on 16 vCPUs (AMD EPYC).", "Together these used 49 vCPU-minutes."]}}